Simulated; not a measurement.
{"formula": "Ca2Au2In3", "space_group": "C2/m", "property": "relaxed structure and formation energy", "method": {"name": "r²SCAN", "program": "our DFT code", "known_error": "On alloys and other crystals with few anions or none in our tests, it missed measured formation enthalpies by 0.05 eV per atom and volumes by 1.5% on average. Its competing phases and elements may have used any of our builds. Put on one zero, their energies agreed within 0.13 meV per atom in nine of ten, but about one magnetic run in fifty ended in another state."}, "notes": ["A learned potential took the relaxation's first steps, and DFT finished it. No distortion of lower symmetry was looked for, except any that an order of spins or orbitals brings, so the crystal may be unstable against one.", "The values with spin–orbit coupling rest on a further run, with no atom moved. All the others leave it out. In our tests on six compounds, our DFT code and VASP differed by 0.01 eV per atom on average in the coupling's effect on the formation energy.", "The hull is built from a list of measured and predicted phases of these elements, in the same method. Most of those were relaxed by a learned potential and then loosely by DFT, which in a few left the potential's cell as it was.", "In our tests the cohesive energies of 22 transition metals missed by 0.4 eV per atom on average, and a compound carries its elements' errors in proportion.", "The states at the Fermi level are averaged over about 0.1 eV.", "A label such as In1 counts that element's sites, in the structure's order.", "The formation energy is relative to fcc Ca, fcc Au and tetragonal In.", "Our list of phases has no other structure of this formula, so none was compared."], "structure": {"cell": {"a": 10.885, "b": 4.479, "c": 7.603, "beta": 113.94}, "sites": [["Ca", "4i", 0.3538, 0, 0.2093], ["Au", "4i", 0.349, 0, 0.7853], ["In", "2a", 0, 0, 0], ["In", "4i", 0.1194, 0, 0.4415]], "relaxed_in": "r²SCAN", "before_relaxation": {"source": "a calculated one from the Alexandria database", "space_group": "C2/m", "cell": {"a": 10.874, "b": 4.505, "c": 7.758, "beta": 113.51}, "sites": [["Ca", "4i", 0.3554, 0, 0.209], ["Au", "4i", 0.3461, 0, 0.7886], ["In", "2a", 0, 0, 0], ["In", "4i", 0.1197, 0, 0.4411]]}}, "values": {"formation_energy_eV_per_atom": -0.618, "energy_above_hull_meV_per_atom": 75, "cohesive_energy_eV_per_atom": 3.22, "band_gap_eV": 0.0, "states_at_fermi_level_per_eV_per_atom": 0.49, "unenhanced_sommerfeld_coefficient_mJ_per_K2_per_mol_of_atoms": 1.15, "density_g_per_cm3": 8.02, "volume_Å3_per_atom": 24.2, "magnetic_order": "none", "formation_energy_with_spin_orbit_eV_per_atom": -0.63, "band_gap_with_spin_orbit_eV": 0.0, "states_at_fermi_level_with_spin_orbit_per_eV_per_atom": 0.49, "dimensions_of_bonding": 3, "is_polar": false, "nearest_neighbours_Å": {"Au–In": 2.79, "Ca–Au": 3.16}, "neighbours": {"Ca": "4 Au (2 at 3.16, 1 at 3.20 and 1 at 3.22 Å), 8 In at 3.39 to 3.65 Å and 2 Ca at 3.80 Å", "Au": "5 In (1 at 2.79, 2 at 2.86 and 2 at 2.93 Å) and 4 Ca (2 at 3.16, 1 at 3.20 and 1 at 3.22 Å)", "In1": "4 Au at 2.86 Å, 2 In at 3.07 Å and 6 Ca (4 at 3.48 and 2 at 3.52 Å)", "In2": "3 Au (1 at 2.79 and 2 at 2.93 Å), 4 In (2 at 3.07 and 2 at 3.44 Å) and 5 Ca (2 at 3.39, 2 at 3.51 and 1 at 3.65 Å)"}, "shortest_distances_of_other_pairs_Å": {"Au–Au": 3.57}, "lowest_mixture_of_other_formulas": [{"formula": "CaAuIn2", "space_group": "Cmcm", "share_of_atoms": 0.571, "formation_energy_eV_per_atom": -0.638, "structure_is_from": "the Materials Project"}, {"formula": "CaAuIn", "space_group": "Pnma", "share_of_atoms": 0.429, "formation_energy_eV_per_atom": -0.765, "structure_is_from": "the Materials Project"}], "energy_above_that_mixture_meV_per_atom": 75}, "notes_on_the_results": {"notes": ["No moments survive from a start with parallel spins."]}, "run_times": {"relaxation_and_ground_state": ["The learned potential PET-MAD, first guess at the structure, which DFT may not use (7 atoms): 12 s on 4 vCPUs (AMD EPYC).", "Our DFT code, r²SCAN single point, 3 runs (7 atoms): from 11 s (200 k-points, light settings) to 23 s (200 k-points, spin-polarised, light settings) on 4 vCPUs (AMD EPYC), summing to 50 s.", "Our DFT code, r²SCAN single point (7 atoms, 525 k-points): 8 s on 16 vCPUs (AMD EPYC).", "Our DFT code, r²SCAN relaxation (7 atoms, 240 k-points, 6 steps): 14 s on 16 vCPUs (AMD EPYC).", "Our DFT code, r²SCAN single point with band energies (7 atoms, 288 k-points, bands at 386 k-points): 12 s on 16 vCPUs (AMD EPYC).", "Our DFT code, r²SCAN single point with density of states (7 atoms, 108 k-points, 864-point k-mesh for the density of states): 8 s on 16 vCPUs (AMD EPYC).", "Our DFT code, r²SCAN+SOC single point with density of states (7 atoms, 108 k-points, 864-point k-mesh for the density of states): 34 s on 16 vCPUs (AMD EPYC).", "Together these used 24 vCPU-minutes."]}}